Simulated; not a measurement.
{"material": "amorphous SiO₂/largely crystalline HfO₂ with an oxide layer of 75% Ag and 25% Mg", "family": "dipole layers between amorphous silica and largely crystalline hafnia", "design": {"dopant": "Mg", "codopant": "Ag", "share": 75}, "added_cations_1e14_per_cm2": {"Ag": 5.44, "Mg": 1.81}, "method": "Learned potentials made this structure. NEP89 quenched the two films, and PET-MAD relaxed them, and then, with every mass set to 25 u, melted the middle of the stack at 5000 K, held it at 3200 K for 4.5 ps, cooled it to 1400 K in 9 ps and then to 100 K, and relaxed it. r²SCAN at 500 eV (PAW, Γ point, dipole correction) then relaxed it for up to 12 steps, towards 0.12 eV/Å. Atoms tagged 0 stayed where the potentials put them, and those tagged 2 moved as one body. The undoped stacks' and crystalline oxides' values were calculated beforehand in the DFT code, with the same PAW files. A threshold shift is the vacuum step of a blank, which is the same stack with a layer of HfO₂, less this stack's.", "check_against_measurements": "This method missed its check: for six elements, differences between mean shifts were 0.32 V off, where 0.25 was allowed and predicting no change gives 0.44. That supports a large change's direction, and not its size. The other quantities are unchecked. No measured shift was compared for Ag.", "limits": "There is no silicon channel, gate metal or fixed charge, and the layer was put at the interface by hand. The potentials have no explicit long-range electrostatics. PET-MAD's energies favour large dipoles more than r²SCAN's do, so it probably exaggerates differences between layers. The slab's free faces can set its gap. The melt's height is fixed by an assumed volume for each oxide, which the added thickness mostly repeats.", "note": "This is one small glass. Its step scatters from glass to glass by 0.6 to 1.2 V, depending on the layer, so only the mean of many is a prediction. A state's shares are as the DFT code divides it among the atoms, and another division would give other shares.", "zero_of_the_shifts": "The blank only adds HfO₂ to HfO₂, which should shift nothing, yet its vacuum step lies 0.26 ± 0.05 V from that of the stack with no layer, for an unknown cause. So the zero of these shifts is unsure by about that much, and those from the blank were mostly more negative than the measured ones.", "threshold_shift_of_all_cells_V": {"mean": -0.831, "standard_error": 0.078, "cells": 123, "mean_from_the_stack_with_no_layer": -0.569}, "r2SCAN": {"vacuum_step_hafnia_less_silica_eV": -1.393, "slab_gap_eV": 2.047, "highest_filled_state_shares": {"Si": 0.01, "O": 0.51, "Hf": 0.02, "Ag": 0.45, "Mg": 0.0}, "lowest_empty_state_shares": {"Si": 0.01, "O": 0.34, "Hf": 0.03, "Ag": 0.6, "Mg": 0.02}, "threshold_shift_V": -0.448, "largest_force_left_eV_per_angstrom": 0.081, "dopants": {"Ag": {"effective_coordination_number": 2.72, "oxygen_bond_angstrom": 2.245, "share_of_its_oxygens_on_Si": 0.54, "share_of_its_oxygens_on_Hf": 0.46}, "Mg": {"effective_coordination_number": 3.94, "oxygen_bond_angstrom": 1.963, "share_of_its_oxygens_on_Si": 0.38, "share_of_its_oxygens_on_Hf": 0.62}}, "Si_O_Si_bridges": 45, "oxygens_on_one_Si": 6, "O_O_bonds": 0}, "structure_from_the_learned_potentials": {"cell_angstrom": [10.5, 10.5, 29.0], "elements": "Si O O O O Si Si O O O Si O Si O O Si Si O Si Si O O O O O O O Si O O Si O O O O O O O Si O Si Si O O Si O Si O O O O Si O O O O Si O O O Si O O Si O O Si O O Si Si Si O O O O Hf O O Hf Hf O O O O O Hf O O O O O Hf O O O Hf O O O O O O Hf O O Hf Hf Hf O O O O O Hf O O Hf Hf Hf O O Hf O O Hf O O O O Hf Hf O O Hf O Hf O Hf Hf O Hf Hf O Ag Mg O Ag Ag Ag O O O Ag Ag O Mg", "tags": "1111101001001000110101010100110100111100100110101001001000011110010110111121112112111211121211222122111121221212211111122222212121221122221222221111111111111", "positions_angstrom": [[7.106, 5.123, 14.518], [9.612, 1.776, 14.073], [2.891, 8.83, 10.611], [8.959, 10.362, 12.474], [6.236, 4.335, 13.371], [1.683, 9.349, 6.211], [9.482, 6.087, 9.836], [3.358, 4.165, 8.806], [4.925, 0.256, 5.968], [6.96, 8.829, 12.638], [9.61, 0.079, 6.395], [5.833, 0.377, 8.435], [4.113, 1.351, 11.498], [0.012, 7.313, 9.087], [5.95, 8.423, 5.639], [5.747, 9.278, 8.705], [8.547, 3.074, 10.134], [2.316, 4.021, 12.736], [7.364, 8.308, 6.483], [6.378, 3.124, 12.307], [2.105, 6.207, 8.054], [0.351, 5.819, 12.928], [8.967, 1.576, 6.217], [9.299, 2.15, 11.269], [4.511, 8.769, 7.76], [5.787, 8.745, 10.198], [7.072, 8.589, 8.066], [4.584, 9.181, 6.165], [9.55, 4.392, 9.975], [2.74, 0.688, 12.08], [1.116, 0.447, 8.516], [4.834, 2.637, 12.156], [8.209, 4.13, 6.907], [3.106, 8.949, 5.488], [8.516, 5.391, 13.706], [2.649, 6.628, 12.336], [7.111, 3.491, 10.865], [5.227, 0.185, 11.713], [8.014, 2.541, 7.139], [8.266, 6.064, 8.807], [8.269, 9.269, 13.458], [0.682, 6.831, 7.682], [0.907, 7.991, 6.604], [1.174, 9.116, 12.486], [5.688, 9.148, 11.753], [1.533, 2.036, 8.501], [8.821, 1.465, 12.684], [8.243, 2.182, 8.711], [1.508, 5.234, 10.496], [2.145, 10.183, 7.522], [6.48, 2.259, 6.731], [1.912, 9.935, 11.351], [10.131, 0.107, 7.952], [10.202, 5.732, 7.026], [6.463, 6.569, 14.871], [7.892, 6.78, 6.314], [8.597, 5.654, 7.258], [3.987, 2.076, 7.541], [8.492, 9.428, 6.075], [9.059, 6.648, 11.28], [1.664, 5.344, 12.122], [3.81, 6.43, 10.087], [7.277, 1.926, 12.935], [5.31, 1.259, 7.172], [0.48, 10.253, 5.517], [3.691, 1.813, 10.019], [3.064, 2.584, 8.739], [1.106, 0.02, 10.074], [4.633, 8.047, 12.317], [2.675, 5.5, 9.374], [3.524, 7.504, 11.271], [9.362, 6.453, 12.856], [5.724, 5.695, 17.887], [2.151, 0.39, 17.966], [1.987, 9.397, 21.699], [5.456, 0.319, 17.909], [7.18, 9.624, 18.183], [1.569, 5.797, 17.762], [8.985, 9.397, 21.697], [3.762, 9.591, 18.289], [1.966, 6.973, 19.356], [3.737, 9.071, 23.512], [9.065, 5.666, 17.839], [1.982, 3.266, 17.844], [0.141, 0.305, 19.708], [1.982, 1.424, 21.497], [0.215, 4.303, 18.302], [0.207, 5.543, 19.908], [3.693, 5.548, 19.669], [5.486, 4.145, 21.697], [9.117, 3.121, 17.771], [8.987, 4.149, 21.701], [5.534, 6.941, 19.418], [3.774, 8.085, 19.64], [3.735, 1.378, 23.452], [0.235, 6.63, 23.462], [3.737, 0.01, 21.981], [0.186, 10.169, 16.18], [7.236, 6.629, 23.457], [1.987, 4.149, 21.696], [0.261, 8.061, 19.544], [7.253, 2.828, 19.492], [3.786, 0.296, 19.9], [5.478, 1.779, 19.357], [0.238, 3.819, 23.511], [2.084, 8.405, 17.75], [5.486, 7.924, 23.087], [0.235, 0.012, 21.982], [7.304, 4.274, 17.934], [7.234, 3.819, 23.512], [3.75, 2.827, 19.616], [0.235, 9.072, 23.51], [8.984, 1.425, 21.5], [5.439, 3.179, 17.787], [3.776, 4.339, 17.989], [5.404, 8.306, 17.597], [8.614, 0.53, 17.687], [8.97, 1.72, 19.332], [8.978, 6.973, 19.385], [8.985, 7.925, 23.088], [8.987, 6.676, 21.503], [3.737, 6.629, 23.459], [5.485, 2.673, 23.087], [5.483, 1.424, 21.501], [0.235, 1.379, 23.454], [2.028, 1.792, 19.391], [7.234, 9.07, 23.512], [7.248, 0.277, 19.844], [5.484, 6.672, 21.504], [7.193, 8.119, 19.569], [8.986, 2.674, 23.087], [1.985, 7.926, 23.091], [0.245, 2.823, 19.701], [7.299, 5.553, 19.827], [0.236, 5.264, 21.988], [5.487, 9.395, 21.695], [3.737, 5.262, 21.986], [7.236, 1.378, 23.458], [0.388, 9.607, 18.058], [7.236, 5.261, 21.985], [1.984, 6.676, 21.506], [1.986, 2.674, 23.083], [7.237, 0.012, 21.984], [3.736, 3.82, 23.511], [8.149, 7.589, 15.958], [5.235, 6.721, 16.309], [7.999, 9.846, 14.923], [0.927, 2.667, 13.553], [0.433, 7.059, 16.269], [3.094, 4.664, 14.561], [7.322, 4.3, 15.883], [3.791, 5.431, 16.266], [9.204, 7.901, 13.577], [2.457, 7.51, 14.432], [0.832, 9.701, 14.362], [8.983, 8.462, 17.814], [9.102, 0.755, 15.747]]}, "structure_after_r2SCAN": {"cell_angstrom": [10.5, 10.5, 29.0], "elements": "Si O O O O Si Si O O O Si O Si O O Si Si O Si Si O O O O O O O Si O O Si O O O O O O O Si O Si Si O O Si O Si O O O O Si O O O O Si O O O Si O O Si O O Si O O Si Si Si O O O O Hf O O Hf Hf O O O O O Hf O O O O O Hf O O O Hf O O O O O O Hf O O Hf Hf Hf O O O O O Hf O O Hf Hf Hf O O Hf O O Hf O O O O Hf Hf O O Hf O Hf O Hf Hf O Hf Hf O Ag Mg O Ag Ag Ag O O O Ag Ag O Mg", "tags": "1111101001001000110101010100110100111100100110101001001000011110010110111121112112111211121211222122111121221212211111122222212121221122221222221111111111111", "positions_angstrom": [[7.136, 5.251, 14.399], [9.665, 1.884, 13.999], [2.963, 8.844, 10.576], [8.997, 10.397, 12.516], [6.204, 4.374, 13.358], [1.683, 9.349, 6.211], [9.494, 6.098, 9.821], [3.358, 4.165, 8.806], [4.925, 0.256, 5.968], [6.965, 8.916, 12.682], [9.61, 0.079, 6.395], [5.833, 0.377, 8.435], [4.11, 1.35, 11.501], [0.012, 7.313, 9.087], [5.95, 8.423, 5.639], [5.747, 9.278, 8.705], [8.538, 3.09, 10.119], [2.398, 4.039, 12.668], [7.364, 8.308, 6.483], [6.378, 3.145, 12.305], [2.105, 6.207, 8.054], [0.392, 5.83, 12.933], [8.967, 1.576, 6.217], [9.295, 2.148, 11.228], [4.511, 8.769, 7.76], [5.832, 8.756, 10.204], [7.072, 8.589, 8.066], [4.584, 9.181, 6.165], [9.546, 4.402, 9.98], [2.747, 0.649, 12.08], [1.116, 0.447, 8.516], [4.839, 2.627, 12.176], [8.209, 4.13, 6.907], [3.106, 8.949, 5.488], [8.516, 5.383, 13.528], [2.671, 6.667, 12.341], [7.103, 3.504, 10.859], [5.229, 0.192, 11.701], [8.014, 2.541, 7.139], [8.266, 6.064, 8.807], [8.301, 9.296, 13.485], [0.682, 6.831, 7.682], [0.907, 7.991, 6.604], [1.149, 9.038, 12.366], [5.712, 9.165, 11.754], [1.533, 2.036, 8.501], [8.838, 1.506, 12.656], [8.243, 2.182, 8.711], [1.504, 5.274, 10.496], [2.145, 10.183, 7.522], [6.48, 2.259, 6.731], [1.937, 9.906, 11.307], [10.131, 0.107, 7.952], [10.202, 5.732, 7.026], [6.574, 6.735, 14.692], [7.892, 6.78, 6.314], [8.597, 5.654, 7.258], [3.987, 2.076, 7.541], [8.492, 9.428, 6.075], [9.114, 6.717, 11.245], [1.707, 5.372, 12.123], [3.826, 6.421, 10.085], [7.296, 1.961, 12.934], [5.31, 1.259, 7.172], [0.48, 10.253, 5.517], [3.681, 1.821, 10.03], [3.064, 2.584, 8.739], [1.116, 0.007, 10.06], [4.666, 8.05, 12.313], [2.675, 5.5, 9.374], [3.553, 7.508, 11.262], [9.417, 6.483, 12.806], [5.87, 6.075, 17.743], [2.304, 0.785, 17.822], [2.17, 9.831, 21.553], [5.652, 0.714, 17.766], [7.385, 10.003, 18.041], [1.82, 6.172, 17.659], [9.169, 9.831, 21.552], [3.943, 9.999, 18.147], [2.171, 7.39, 19.232], [3.921, 9.505, 23.366], [9.237, 6.085, 17.666], [2.148, 3.651, 17.672], [0.331, 0.732, 19.597], [2.166, 1.858, 21.352], [0.398, 4.707, 18.158], [0.37, 5.962, 19.751], [3.88, 5.973, 19.528], [5.67, 4.579, 21.552], [9.279, 3.545, 17.683], [9.17, 4.583, 21.555], [5.71, 7.351, 19.27], [3.982, 8.52, 19.521], [3.919, 1.812, 23.306], [0.419, 7.064, 23.316], [3.921, 0.444, 21.835], [0.43, 10.271, 16.016], [7.42, 7.063, 23.311], [2.171, 4.583, 21.55], [0.455, 8.473, 19.43], [7.408, 3.215, 19.353], [3.963, 0.732, 19.74], [5.631, 2.18, 19.204], [0.422, 4.253, 23.365], [2.284, 8.799, 17.664], [5.669, 8.358, 22.942], [0.419, 0.446, 21.836], [7.444, 4.638, 17.827], [7.418, 4.253, 23.367], [3.905, 3.264, 19.461], [0.419, 9.506, 23.365], [9.167, 1.859, 21.355], [5.571, 3.576, 17.65], [3.915, 4.76, 17.845], [5.597, 8.69, 17.453], [8.919, 0.879, 17.55], [9.161, 2.123, 19.194], [9.154, 7.379, 19.252], [9.169, 8.359, 22.942], [9.171, 7.11, 21.358], [3.921, 7.063, 23.314], [5.669, 3.107, 22.941], [5.667, 1.858, 21.355], [0.419, 1.813, 23.308], [2.199, 2.196, 19.239], [7.418, 9.504, 23.366], [7.458, 0.686, 19.68], [5.667, 7.106, 21.358], [7.353, 8.531, 19.444], [9.17, 3.108, 22.941], [2.169, 8.36, 22.946], [0.433, 3.248, 19.562], [7.484, 5.969, 19.672], [0.42, 5.698, 21.843], [5.671, 9.829, 21.55], [3.921, 5.696, 21.84], [7.42, 1.812, 23.312], [0.542, 9.976, 17.977], [7.42, 5.695, 21.84], [2.168, 7.11, 21.361], [2.17, 3.108, 22.938], [7.421, 0.446, 21.838], [3.92, 4.254, 23.366], [8.478, 7.491, 15.909], [5.444, 7.104, 16.159], [8.105, 9.854, 14.977], [0.987, 2.73, 13.479], [0.761, 7.481, 16.126], [3.485, 4.592, 14.418], [7.425, 4.522, 15.799], [3.948, 5.83, 16.035], [9.226, 7.916, 13.561], [2.961, 7.379, 14.547], [1.034, 9.551, 14.272], [9.152, 8.853, 17.741], [9.31, 0.799, 15.599]]}, "run_times": ["melt and quench of 2 cells with the learned potential PET-MAD, 64 runs (157 atoms): 2,581 to 6,597 s each on 4 vCPUs (AMD EPYC, Intel Xeon).", "r²SCAN relaxation, 125 runs (157 atoms): 120 to 1,118 s each on 16 vCPUs (AMD EPYC, Intel Xeon).", "HSE06 single point, 4 runs (157 atoms): 373 to 488 s each on 16 vCPUs (AMD EPYC)."]}